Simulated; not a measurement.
{"formula": "C10H6Br4Cl2CuN2", "space_group": "C2/c", "property": "electric field gradients and quadrupole couplings", "method": {"name": "r²SCAN+rVV10", "program": "dft", "known_error": "In our tests on 74 crystals, none a known magnet or with a U, 83 quadrupole couplings lay typically 10% from the measured ones, but small ones can be far off, and in four salts with nearly degenerate d orbitals Fe's Mössbauer splittings were mostly 1.6 to 3 times too large."}, "notes": ["The gradients are for atoms at rest. Vzz is the tensor's principal value of largest size. A coupling is the size of eQVzz/h, for the isotope's tabulated quadrupole moment Q (Stone, IAEA, INDC(NDS)-0833, 2021). A site's number counts its element's sites in the structure's order.", "The gradients are those of the magnetic state, whose order, uneven filling of the orbitals or slight distortion can give a site a gradient or an asymmetry that the structure's symmetry forbids. Where it makes a site's atoms differ, the largest is given. An NQR line leaves out the hyperfine field of that order, which would split it.", "Our tests had no ²H, and no ¹⁴N in a molecule. Where water or a CH₃, NH₃ or NH₄ group turns, a measured coupling is an average, and can be far smaller.", "The remaining notes are on the crystal's structure and ground state.", "r²SCAN binds monovalent Cu in halides too weakly against divalent Cu and the metal, by 0.3 to 0.5 eV for each Cu atom in our tests against measurement. So it makes the real CuCl, CuBr and CuI unstable, and halides with less Cu too stable.", "Without a U, the gap in r²SCAN+rVV10 of a compound with moments on an open d shell can be several times too narrow.", "r²SCAN+rVV10 can choose the wrong magnetic order, or give one to a crystal that really has none."], "caution": "Some of these results are doubtful; see the notes after them.", "values": {"sites": {"Cu": {"Vzz_1e21_V_per_m2": -9.41, "asymmetry": 0.56, "Vzz_axis": "along b", "isotope": "63Cu", "quadrupole_coupling_size_MHz": 50.0, "highest_NQR_line_MHz": 26.3}, "C1": {"Vzz_1e21_V_per_m2": 4.01, "asymmetry": 0.25}, "C2": {"Vzz_1e21_V_per_m2": -2.32, "asymmetry": 0.31}, "C3": {"Vzz_1e21_V_per_m2": 2.68, "asymmetry": 0.37}, "C4": {"Vzz_1e21_V_per_m2": -3.03, "asymmetry": 0.45}, "C5": {"Vzz_1e21_V_per_m2": -2.92, "asymmetry": 0.81}, "N": {"Vzz_1e21_V_per_m2": -5.07, "asymmetry": 0.26, "isotope": "14N", "quadrupole_coupling_size_MHz": 2.51, "highest_NQR_line_MHz": 2.04}, "H1": {"Vzz_1e21_V_per_m2": 2.77, "asymmetry": 0.05, "isotope": "2H", "quadrupole_coupling_size_MHz": 0.192, "highest_NQR_line_MHz": 0.146}, "H2": {"Vzz_1e21_V_per_m2": 2.84, "asymmetry": 0.06, "isotope": "2H", "quadrupole_coupling_size_MHz": 0.196, "highest_NQR_line_MHz": 0.15}, "H3": {"Vzz_1e21_V_per_m2": 2.77, "asymmetry": 0.09, "isotope": "2H", "quadrupole_coupling_size_MHz": 0.192, "highest_NQR_line_MHz": 0.148}, "Br1": {"Vzz_1e21_V_per_m2": 77.2, "asymmetry": 0.09, "isotope": "79Br", "quadrupole_coupling_size_MHz": 576, "highest_NQR_line_MHz": 288}, "Br2": {"Vzz_1e21_V_per_m2": 78.1, "asymmetry": 0.09, "isotope": "79Br", "quadrupole_coupling_size_MHz": 583, "highest_NQR_line_MHz": 292}, "Cl": {"Vzz_1e21_V_per_m2": 12.8, "asymmetry": 0.28, "isotope": "35Cl", "quadrupole_coupling_size_MHz": 25.4, "highest_NQR_line_MHz": 12.9}}}, "structure": {"cell": {"a": 8.038, "b": 12.817, "c": 14.549, "beta": 91.77}, "sites": [["Cu", "4e", 0, 0.2101, 0.25], ["C", "8f", 0.0005, 0.2505, 0.5755], ["C", "8f", 0.0566, 0.3164, 0.0753], ["C", "8f", 0.0652, 0.3283, 0.9808], ["C", "8f", 0.0746, 0.1654, 0.5344], ["C", "8f", 0.0826, 0.1599, 0.4398], ["N", "8f", 0.0158, 0.2347, 0.3855], ["H", "8f", 0.0067, 0.257, 0.8507], ["H", "8f", 0.1241, 0.3961, 0.9519], ["H", "8f", 0.1422, 0.0959, 0.4052], ["Br", "8f", 0.1481, 0.4202, 0.1532], ["Br", "8f", 0.1595, 0.0553, 0.6081], ["Cl", "8f", 0.2407, 0.354, 0.7583]], "relaxed_in": "r²SCAN+rVV10", "starting_structure": "a measured one from the Crystallography Open Database"}, "ground_state": {"method": "r²SCAN+rVV10", "program": "dft", "energy_above_hull_meV_per_atom": 271, "magnetic_order": "antiferromagnetic"}, "notes_on_the_results": {"notes": ["By Löwdin's projections, Cu's d orbitals hold 9.38 electrons, and dxy + dx²−y² − (dxz + dyz)/2 − dz² is −0.52, with z along the axis of Vzz. These counts move charge from anions to cations, so they compare only between sites with like neighbours, and to about 0.03 electron. A positive imbalance makes Vzz more positive, but uneven p orbitals, which aren't counted, often outweigh it.", "Where the asymmetry is near 1, Vzz's sign and axis say little.", "The remaining notes are on the crystal's structure and ground state.", "The spins lie 7.6 Å or more apart and hardly couple, so they would be paramagnetic at all but the lowest temperatures."]}, "run_times": {"this_property": ["r²SCAN+rVV10 single point with electric field gradients (100 atoms, 48 k-points, spin-polarised): 3.9 min on 16 vCPUs (AMD EPYC).", "r²SCAN+rVV10 single point (100 atoms, 48 k-points, spin-polarised): 5.8 min on 16 vCPUs (AMD EPYC).", "Together these used 2.6 vCPU-hours."]}}